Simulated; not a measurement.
{"formula": "Sr3AgAu2", "space_group": "Cmmm", "property": "plasma frequency and Fermi velocity", "method": {"name": "r²SCAN", "program": "The DFT code and BoltzTraP2 26.3.1", "known_error": "In our tests on 28 metals, its plasma frequencies missed the measured ones by 13% in the median and were mostly too high, most of all in the magnets Fe and FeSn, at 1.7 and 2.6 times the measured."}, "notes": ["BoltzTraP2 interpolated the bands from 1398 irreducible k-points. The sums over the Fermi surface are at 300 K, without spin–orbit coupling. The plasma frequency is Drude's, unscreened. All electrons are taken to have one mean free path λ, which isn't calculated. Correlations that make electrons heavier are left out."], "values": {"plasma_frequency_eV": 5.46, "rms_fermi_velocity_1e5_m_per_s": 6.69, "resistivity_times_mean_free_path_1e-16_ohm_m2": 11.7, "lowest_plasma_frequency_eV": 5.32, "highest_plasma_frequency_eV": 5.7, "resistivity_times_mean_free_path_along_best_axis_1e-16_ohm_m2": 11.1, "resistivity_times_mean_free_path_along_worst_axis_1e-16_ohm_m2": 12.5}, "structure": {"cell": {"a": 5.41, "b": 16.252, "c": 3.842}, "sites": [["Sr", "2a", 0, 0, 0], ["Sr", "4i", 0, 0.3291, 0], ["Ag", "2c", 0.5, 0, 0.5], ["Au", "4j", 0, 0.1621, 0.5]], "relaxed_in": "r²SCAN", "starting_structure": "a calculated one from the Alexandria database"}, "ground_state": {"method": "r²SCAN", "program": "dft", "energy_above_hull_meV_per_atom": 61, "magnetic_order": "none"}, "notes_on_the_results": {"notes": ["The plasma frequency is 5.70 eV along a, 5.36 along c and 5.32 along b, with a root mean square of 5.46. On their own k-mesh, these sums have 0.72 states per eV and atom at the Fermi level.", "The resistivity times λ is 11.1 × 10⁻¹⁶ Ω m² along a, 11.7 along c and 12.5 along b, with a harmonic mean of 11.7."]}, "run_times": {"this_property": ["r²SCAN single point with band energies (6 atoms, 280 k-points, bands at 85 k-points): 15 s on 4 vCPUs (AMD EPYC).", "r²SCAN single point with band energies, 6 runs (6 atoms, 280 k-points): from 8 s (bands at 513 k-points) to 22 s (bands at 1,398 k-points) on 16 vCPUs (AMD EPYC), summing to 72 s.", "BoltzTraP2, band interpolation and Boltzmann transport, 4 runs (6 atoms, 5 bands): from 15 s (85 irreducible k-points) to 30 s (1,398 irreducible k-points) on 4 vCPUs (Intel Xeon), summing to 76 s.", "Together these used 25 vCPU-minutes."]}}